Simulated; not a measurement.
{"formula": "Y2PtSn4", "space_group": "Amm2", "property": "relaxed structure and formation energy", "method": {"name": "r²SCAN", "program": "dft", "known_error": "On alloys and other crystals with few anions or none in our tests, it missed measured formation enthalpies by 0.05 eV per atom and volumes by 1.5% on average. Its competing phases and elements may have used any of our builds. Put on one zero, their energies agreed within 0.13 meV per atom in nine of ten, but about one magnetic run in fifty ended in another state."}, "notes": ["The values with spin–orbit coupling rest on a further run, with no atom moved. All the others leave it out.", "The hull is built from a list of measured and predicted phases of these elements, in the same method. Most of those were relaxed by a learned potential and then loosely by DFT, which in a few left the potential's cell as it was.", "In our tests the cohesive energies of 22 transition metals missed by 0.4 eV per atom on average, and a compound carries its elements' errors in proportion.", "The states at the Fermi level are averaged over about 0.1 eV.", "A label such as Y1 counts that element's sites, in the structure's order.", "The formation energy is relative to hcp Y (ferromagnetic in r²SCAN, unlike the real metal; the moments lower that metal by about 40 meV per Y atom), fcc Pt and grey Sn.", "Our list of phases has no other structure of this formula, so none was compared.", "r²SCAN puts grey tin, the reference for Sn, about 0.1 eV per atom too far below white tin, the metal (against the real difference in Mehl et al., arXiv:2010.07168). So a metal's formation energy can be about 0.1 eV too high for each Sn atom, as our fit to measured intermetallics also finds, with a wide scatter. That changes its energy above the hull only where elemental Sn is a competing phase."], "values": {"formation_energy_eV_per_atom": -0.68, "energy_above_hull_meV_per_atom": 101, "cohesive_energy_eV_per_atom": 4.53, "band_gap_eV": 0.0, "states_at_fermi_level_per_eV_per_atom": 0.29, "unenhanced_sommerfeld_coefficient_mJ_per_K2_per_mol_of_atoms": 0.68, "density_g_per_cm3": 8.02, "volume_Å3_per_atom": 25.08, "magnetic_order": "none", "formation_energy_with_spin_orbit_eV_per_atom": -0.672, "band_gap_with_spin_orbit_eV": 0.0, "states_at_fermi_level_with_spin_orbit_per_eV_per_atom": 0.29, "dimensions_of_bonding": 3, "is_polar": true, "nearest_neighbours_Å": {"Pt–Sn": 2.57, "Sn–Sn": 2.85, "Y–Sn": 3.18, "Y–Pt": 3.29}, "neighbours": {"Y1": "10 Sn at 3.18 to 3.45 Å", "Y2": "4 Pt at 3.29 Å and 10 Sn at 3.36 to 3.88 Å", "Pt": "5 Sn (1 at 2.57, 2 at 2.71 and 2 at 2.72 Å) and 4 Y at 3.29 Å", "Sn1 and Sn4": "2 Pt at 2.71 to 2.72 Å (105 to 107° apart), 4 Sn at 3.07 Å and 4 Y at 3.25 to 3.58 Å", "Sn2": "1 Pt at 2.57 Å, 2 Sn at 2.85 Å and 6 Y (4 at 3.36 and 2 at 3.45 Å)", "Sn3": "2 Sn at 2.85 Å (100° apart) and 6 Y (4 at 3.18 and 2 at 3.88 Å)"}, "lowest_mixture_of_other_formulas": [{"formula": "Y2Sn5", "space_group": "Pmmn", "share_of_atoms": 0.5, "formation_energy_eV_per_atom": -0.549, "structure_is_by_analogy": true}, {"formula": "YPtSn", "space_group": "P-62m", "share_of_atoms": 0.429, "formation_energy_eV_per_atom": -1.183, "structure_is_by_analogy": true}, {"formula": "Sn", "share_of_atoms": 0.071}], "energy_above_that_mixture_meV_per_atom": 101}, "structure": {"cell": {"a": 4.356, "b": 4.32, "c": 18.661}, "sites": [["Y", "2a", 0, 0, 0], ["Y", "2b", 0.5, 0, 0.2178], ["Pt", "2a", 0, 0, 0.7815], ["Sn", "2a", 0, 0, 0.37], ["Sn", "2a", 0, 0, 0.644], ["Sn", "2b", 0.5, 0, 0.5453], ["Sn", "2b", 0.5, 0, 0.8681]], "relaxed_in": "r²SCAN", "before_relaxation": {"source": "a guess, made by putting other elements into a known structure and scaling its cell", "space_group": "Amm2", "cell": {"a": 4.428, "b": 4.449, "c": 17.448}, "sites": [["Y", "2a", 0, 0, 0], ["Y", "2b", 0.5, 0, 0.2116], ["Pt", "2a", 0, 0, 0.7946], ["Sn", "2a", 0, 0, 0.365], ["Sn", "2a", 0, 0, 0.6543], ["Sn", "2b", 0.5, 0, 0.5512], ["Sn", "2b", 0.5, 0, 0.8628]]}}, "notes_on_the_results": {"notes": ["DFT reaches this structure both by itself and after a learned potential has taken the relaxation's first steps. No distortion of lower symmetry was looked for, except any that an order of spins or orbitals brings, so the crystal may be unstable against one.", "No lower state came from starting with parallel spins."]}, "run_times": {"relaxation_and_ground_state": ["The learned potential PET-MAD, first guess at the structure, which DFT may not use (7 atoms): 9 s on 4 vCPUs (AMD EPYC).", "r²SCAN single point, 6 runs (7 atoms): from 10 s (216 k-points, light settings) to 33 s (560 k-points) on 4 vCPUs (AMD EPYC), summing to 1.9 min.", "r²SCAN relaxation (7 atoms, 280 k-points, 6 steps): 14 s on 16 vCPUs (AMD EPYC).", "r²SCAN relaxation, 2 runs (7 atoms, 100 k-points): 12 s (2 steps) and 21 s (6 steps) on 4 vCPUs (AMD EPYC).", "r²SCAN single point with band energies (7 atoms, 270 k-points, bands at 238 k-points): 11 s on 16 vCPUs (AMD EPYC).", "r²SCAN single point with density of states (7 atoms, 100 k-points, 800-point k-mesh for the density of states): 24 s on 4 vCPUs (AMD EPYC).", "r²SCAN+SOC single point with density of states (7 atoms, 100 k-points, 800-point k-mesh for the density of states): 24 s on 16 vCPUs (AMD EPYC).", "Together these used 25 vCPU-minutes."]}}